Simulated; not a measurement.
{"formula": "NiRh2Zn4", "space_group": "I4/mmm", "property": "Bader charges", "method": {"name": "r²SCAN, with Bader's analysis of the density", "program": "our DFT code", "known_error": "In our tests on over 100 crystals, our DFT code's and VASP's mean charges of an element differed by 0.01 e in the median, and by about 0.3 e at most, in perchlorates, where our DFT code's match a calculation with all the electrons."}, "notes": ["A Bader charge is not an oxidation state: in a salt it's usually smaller, and in an alloy it also counts how the atoms share the space.", "Our own script averages the atoms' charges, and gives any maximum of the density on a bond between two like atoms of a non-metal or metalloid to those atoms.", "Electrons between the atoms, as in an electride, count as an atom's unless the density has a maximum there."], "structure": {"cell": {"a": 5.739, "c": 6.009}, "sites": [["Ni", "2a", 0, 0, 0], ["Rh", "4c", 0, 0.5, 0], ["Zn", "8f", 0.25, 0.25, 0.25]], "relaxed_in": "r²SCAN", "starting_structure": "a calculated one from the Alexandria database"}, "values": {"mean_charges_e": {"Ni": -0.18, "Rh": -0.63, "Zn": 0.36}, "mean_basin_volumes_Å3": {"Ni": 13.0, "Rh": 17.6, "Zn": 12.7}}, "ground_state": {"method": "r²SCAN", "program": "our DFT code", "energy_above_hull_meV_per_atom": 30, "magnetic_order": "none"}, "run_times": {"this_property": ["Our DFT code, r²SCAN single point with Bader charges (7 atoms, 864 k-points): 20 s on 4 vCPUs (AMD EPYC)."]}}